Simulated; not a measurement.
{"step": "Hf(HCl)(NH2)CpCl* → Hf(NH2)CpCl* + HCl*", "abbreviations": {"Cp": "cyclopentadienyl, C5H5"}, "face": "HfN(100)", "about": "Part of a network of reactions for the thermal atomic layer deposition of HfN on itself. The slab was cut from the crystal at rev-vdW-DF2's lattice (a = 4.529 Å), and is 6.9 Å thick, with its lowest 50% of atoms held and Hf and N outermost. In rev-vdW-DF2 it had the lowest surface energy of 6 endings with the film's own formula, of 6 low-index faces that aren't polar, each in its smallest cell. In rev-vdW-DF2's tests of this slab with Cl, CO and an adatom, a finer k-mesh than the energies' moved an energy of adsorption by up to 0.02 eV (1.1%), a wider cell (where the site was the same) by 0.01 eV (0.6%), and more held layers by 0.07 eV (3.0%), where the percentages are of those energies' mean size. Its low work function can bring the program's warning of density in the vacuum, but 7.5 Å more vacuum moved the energies of NH₃, NH₂ and Br by at most 0.001 eV (0.1% of their binding). Vibrations are taken on a rigid slab, so by the reduced mass the stretch of a bond to one of its N, other than H's, can be a quarter or more too low.", "method": "Plane-wave PAW DFT in our DFT code. rev-vdW-DF2 made the structures and vibrations, from starts that learned potentials proposed, and r²SCAN+rVV10, optB88-vdW and RPBE are single points on those structures. optB88-vdW is close kin to rev-vdW-DF2, so their agreement shows little, and RPBE has no dispersion, so it binds large fragments too weakly. A star marks what is adsorbed. Each fragment is alone in its cell on a clean face, where a film that grows is crowded and rough. Energies are electronic, with no zero-point energy unless they say so. The slab is Hf40N40, with its lowest 40 atoms held, in a cell of 1.03 nm² by 27.5 Å, with a dipole correction. Its k-mesh is 2×2 shifted for structures and 3×3 for energies, which are extrapolated from a Gaussian smearing of 0.2 eV. Each energy had a search for lower electronic states. rev-vdW-DF2's also tested for a magnet, and the other methods have spin only where it found one. Wavenumbers are with the slab held still, so by the reduced mass the stretch of a bond to one of its atoms is too low, by up to about half where that atom is much the lighter. Reactants and products are each at their lowest found, and apart, from runs that aren't among those timed here. Atoms count as bonded within 1.22 times the sum of their covalent radii plus 0.1 Å, and hollows of different stacking aren't told apart.", "search": "The learned potential PET-MAD began 18 scans and 40 guesses with the bonds half made, and refined the lowest, which it also tried at 24 other places. Another learned potential climbed from 32 copies of the lowest tops. A second search began from a low pose of Hf(HCl)(NH2)CpCl* that DFT had relaxed. DFT tried 3 of the lowest paths, and a lower one may exist. Moves between sites and conformers are taken to be faster than the step. One calculator jumped between all these structures, which is the likely cause of any warning on its trajectory's energy.", "known_errors": ["Against 15 barriers of small molecules on Ru, Rh, Ir and NiAl, derived from measurements (three are those of functionals that match molecular beams, one of them RPBE), the mean absolute error was 0.41 eV (46% of the mean size) in rev-vdW-DF2, 0.50 (55%) in r²SCAN+rVV10, 0.35 (39%) in optB88-vdW and 0.16 (18%) in RPBE. On average rev-vdW-DF2 put the 7 from the gas 0.56 eV (77%) too low, the 5 splittings on the surface 0.29 eV (31%) too low and the 3 recombinations 0.28 eV (22%) too high. In rev-vdW-DF2, 29 differences between them of over 0.2 eV (0.87 on average) were 58% off, and 86% had the right sign. So rev-vdW-DF2 missed our pass mark (0.2 eV and 25%, with differences under 50% off and 85% right in sign). RPBE met it. Trends between faces are barely tested. No measured case had a halogen, a precursor or a large ligand, or was on Mo or a silicide.", "In all 26 whole reactions that were checked against tabulated enthalpies (of metal halides, carbonyls and RuO₄), all four methods put the way from the gaseous precursor to the film too far uphill, by a mean 1.6 to 1.9 eV a molecule (47% to 57% of the mean size). Their spread doesn't show this error, and how it's shared among the steps is unknown.", "A random 162 steps were searched again on PET-MAD alone, about three times as hard and from another seed. In rev-vdW-DF2 its top was over 0.1 eV lower (about 14% of a typical barrier) in 24, and that much higher in 11. Only 10 of the lower ones were converged saddles that lead to the products, and those were at most 0.5 eV lower.", "As a test of the program alone, VASP made r²SCAN+rVV10 single points on the same structures for 1099 steps of smaller fragments without spin. Its barriers differed from our DFT code's by a mean 0.004 eV (0.6% of their mean size), and by at most 0.03."], "outcome": "The top is a saddle that was converged on DFT's forces, with a negative curvature along its mode. DFT relaxations from its two sides gave the structures before and after it. Those could stop at 0.05 eV/Å, so either may be a shelf and no true minimum.", "top_above_the_reactants_eV": {"rev-vdW-DF2": 0.09, "r²SCAN+rVV10": 0.13, "optB88-vdW": 0.1, "RPBE": -0.04, "range": "0.17 eV, of values near zero (0.04 eV without RPBE)"}, "rates": {"about": "By transition-state theory, at kT/h over the highest in free energy of the top and the two sides, with no tunnelling, diffusion or count of equivalent paths. Where two fragments meet, a constant is per site, and is to be multiplied by both coverages. The adsorbate's atoms vibrate harmonically on a rigid slab, with imaginary modes and those under 50 cm⁻¹ raised to that, which understates the entropy of what is loosely bound.", "°C": [200, 300, 400], "forward": {"rev-vdW-DF2_zero_point_change_to_the_top_eV": 0.0, "rev-vdW-DF2_prefactor_over_the_top_at_300_°C_per_s": "1.6e+12", "log10_rate_constant_per_s": {"rev-vdW-DF2": [11.3, 11.4, 11.6], "r²SCAN+rVV10": [10.8, 11.1, 11.2], "optB88-vdW": [11.2, 11.4, 11.5], "RPBE": [12.6, 12.6, 12.5], "range": [1.8, 1.5, 1.3], "range_without_RPBE": [0.5, 0.3, 0.4]}}}, "in_rev-vdW-DF2": {"apart": {"Hf(HCl)(NH2)CpCl*": "Hf to 4 Hf and 1 N; C to 2 Hf (×3); C to 1 Hf (×2); Cl to 1 Hf; N to 1 Hf", "Hf(NH2)CpCl*": "Hf to 4 Hf and 1 N; Cl to 1 Hf; N to 1 Hf"}, "along_the_path": {"before": {"eV_against_the_top_on_the_structures_mesh": -0.09, "parting_Hf1–Cl12_Å": 3.08, "bonded": "Hf to 4 Hf and 1 N; C to 2 Hf (×3); C to 1 Hf (×2); Cl to 1 Hf; N to 1 Hf"}, "top": {"eV_against_the_top_on_the_structures_mesh": 0.0, "parting_Hf1–Cl12_Å": 4.0, "bonded": "Hf to 4 Hf and 1 N; C to 2 Hf (×3); C to 1 Hf (×2); Cl to 1 Hf; N to 1 Hf"}, "after": {"eV_against_the_top_on_the_structures_mesh": -0.09, "parting_Hf1–Cl12_Å": 4.56, "bonded": "Hf to 4 Hf and 1 N; C to 2 Hf (×3); C to 1 Hf (×2); Cl to 1 Hf; N to 1 Hf"}}, "at_the_top": {"bonds_to_the_slab_Å": {"Hf1–N(s)": [2.07], "Hf1–Hf(s)": [3.02, 3.05, 3.13, 3.16], "C2–Hf(s)": [2.39, 2.68], "C4–Hf(s)": [2.49], "C6–Hf(s)": [2.49], "C8–Hf(s)": [2.4, 2.59], "C10–Hf(s)": [2.49, 2.52], "Cl14–Hf(s)": [2.74], "N15–Hf(s)": [2.29]}, "own_bonds_Å": {"Hf1–C4": 2.25, "C2–C4": 1.51, "Hf1–C6": 2.29, "C4–C6": 1.58, "C6–C8": 1.53, "C2–C10": 1.49, "C8–C10": 1.51, "Cl12–H13": 1.31, "Hf1–Cl14": 2.52, "Hf1–N15": 2.19}, "bader_charge_e": -1.72, "bader_charges_e": {"Hf1": 1.85, "C2": -0.32, "C4": -0.53, "C6": -0.52, "C8": -0.35, "C10": -0.36, "Cl12": -0.34, "Cl14": -0.73, "N15": -1.33}, "work_function_eV": {"clean": 2.87, "with_it": 3.23}, "d_band_centre_of_the_bonded_atoms_when_clean_eV": 1.44, "largest_move_of_a_slab_atom_Å": 0.3, "wavenumbers_cm-1": "20i 34 54 76 83 97 138 157 172 177 239 253 285 298 325 334 341 344 370 416 456 503 516 607 637 673 703 725 753 762 820 865 889 901 950 1007 1025 1117 1166 1201 1228 1250 1482 2619 2768 2823 2919 2933 2949 3343 3418", "structure_Å": "Hf1 0.00 0.00 2.02; C2 -3.69 -0.09 2.06; H3 -4.32 0.61 2.64; C4 -2.21 -0.01 2.40; H5 -2.05 0.54 3.35; C6 -1.68 -1.50 2.43; H7 -1.28 -1.82 3.41; C8 -2.88 -2.37 2.04; H9 -2.94 -3.30 2.63; C10 -4.12 -1.52 2.02; H11 -4.95 -1.82 2.68; Cl12 1.82 0.34 5.57; H13 1.74 1.26 4.64; Cl14 1.03 2.21 2.68; N15 1.78 -1.26 2.25; H16 2.52 -0.83 2.81; H17 1.68 -2.22 2.57; Hf(s) 1.00 1.96 -0.05; Hf(s) 2.06 -1.17 -0.03; Hf(s) -2.17 0.88 0.08; Hf(s) -1.16 -2.23 0.11; N(s) -0.02 -0.16 -0.04; Hf(s) -4.99 -0.19 0.06; Hf(s) -4.04 -3.06 0.07"}}, "notes": ["HCl* has no energy, as it relaxed to Cl* + H*.", "In RPBE the top lies below the reactants or the products, so the barrier is only the rise to the higher of those."], "run_times": ["a search for a fragment's poses with the learned potential PET-MAD (97 atoms): 1,528 s on 16 vCPUs (Intel Xeon).", "a search for a step's saddles with the learned potential PET-MAD, 2 runs (97 atoms): 1,351 to 2,291 s each on 16 vCPUs (AMD EPYC, Intel Xeon).", "rev-vdW-DF2 search for a saddle and its ends in our DFT code, with the learned potential PET-MAD choosing the steps, 2 runs (97 atoms): 1,611 to 6,963 s each on 16 vCPUs (Intel Xeon).", "rev-vdW-DF2 relaxation of a slab in our DFT code (80 atoms): 41 s on 16 vCPUs (AMD EPYC).", "rev-vdW-DF2 single point on a slab in our DFT code, with a search for lower electronic states, 3 runs (80 to 97 atoms): 36 to 578 s each on 16 vCPUs (AMD EPYC).", "r²SCAN+rVV10 single point on a slab in our DFT code, with a search for lower electronic states, 2 runs (80 to 97 atoms): 328 to 339 s each on 16 vCPUs (Intel Xeon).", "optB88-vdW single point on a slab in our DFT code, with a search for lower electronic states, 2 runs (80 to 97 atoms): 93 to 99 s each on 16 vCPUs (AMD EPYC, Intel Xeon).", "RPBE single point on a slab in our DFT code, with a search for lower electronic states, 2 runs (80 to 97 atoms): 61 to 116 s each on 16 vCPUs (AMD EPYC, Intel Xeon).", "searches for saddles and their ends with a learned potential, and not DFT (97 atoms): 39 s on one shared H100.", "rev-vdW-DF2 force constants of an adsorbate by finite differences in our DFT code, 3 runs (97 atoms): 540 to 860 s each on 16 vCPUs (AMD EPYC)."]}